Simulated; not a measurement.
{"formula": "C8H24Br2N4", "space_group": "P2_1/c", "property": "refractive index and optical absorption", "method": {"name": "r²SCAN+rVV10 by independent particles, moved to HSE06's gap, without excitons, local fields, phonons or spin–orbit coupling", "program": "dft", "known_error": "In our tests on three crystals of molecules or rare-gas atoms the refractive index was 6 to 9% too high, partly because their relaxed cells are denser than the measured ones."}, "notes": ["The onsets rest on HSE06's gap, which is too narrow in such crystals, and leave out excitons, which lower a real edge and so take back much of that error, or reverse it. In our two tests, that gap lay 0.3 and 0.4 eV above the measured edge of absorption.", "Coordinates of k are in the reciprocal axes of the conventional cell.", "The remaining notes are on the crystal's structure and ground state.", "In a crystal of molecules, the gap in r²SCAN+rVV10 was typically 35 to 45% narrower than by G₀W₀ in our tests."], "values": {"refractive_index_at_long_wavelengths": 1.64, "electronic_permittivity": 2.69, "refractive_index_at_589_nm": 1.66, "refractive_index_at_589_nm_by_polarisation": {"at 10° from a": 1.65, "nearly perpendicular to the ab plane": 1.66, "along b": 1.66}, "birefringence_at_long_wavelengths": 0.012, "birefringence_at_589_nm": 0.013, "abbe_number": 51, "onset_of_direct_absorption_at_1_per_μm_eV": 6.31, "onset_above_band_gap_eV": 0.09, "onset_of_direct_absorption_at_10_per_μm_eV": 6.65, "direct_absorption_at_589_nm_per_μm": 0, "efficiency_of_an_ideal_solar_cell_0.5_μm_thick_by_direct_absorption_percent": 0.0}, "structure": {"cell": {"a": 5.791, "b": 12.478, "c": 9.294, "beta": 100.34}, "sites": [["C", "4e", 0.0289, 0.2157, 0.1396], ["C", "4e", 0.0796, 0.524, 0.0657], ["C", "4e", 0.096, 0.6319, 0.2838], ["C", "4e", 0.2208, 0.1695, 0.0667], ["H", "4e", 0.0998, 0.2217, 0.7177], ["H", "4e", 0.101, 0.7545, 0.4442], ["H", "4e", 0.146, 0.1177, 0.9755], ["H", "4e", 0.173, 0.0364, 0.3119], ["H", "4e", 0.1681, 0.5682, 0.3606], ["H", "4e", 0.1797, 0.0391, 0.6319], ["H", "4e", 0.2088, 0.5767, 0.0283], ["H", "4e", 0.2435, 0.6711, 0.2465], ["H", "4e", 0.2324, 0.1863, 0.4445], ["H", "4e", 0.3485, 0.1221, 0.1411], ["H", "4e", 0.4501, 0.2002, 0.5929], ["H", "4e", 0.4593, 0.2246, 0.9423], ["N", "4e", 0.0564, 0.0879, 0.3465], ["N", "4e", 0.35, 0.2425, 0.5076], ["Br", "4e", 0.367, 0.6114, 0.7012]], "relaxed_in": "r²SCAN+rVV10", "starting_structure": "a measured one from the Crystallography Open Database"}, "ground_state": {"method": "r²SCAN+rVV10", "program": "dft", "energy_above_hull_meV_per_atom": 84, "magnetic_order": "none"}, "notes_on_the_results": {"notes": ["Every transition is moved up by 0.97 eV, which makes the least direct gap 6.22 eV, as in HSE06. That is also its band gap.", "The transition across r²SCAN+rVV10's least direct gap, at the zone-boundary point k = (0.5, 0, 0), is weak: its Kane energy 2|p|²/m is 0.42 eV, as a mean over polarisations. The first transition at that point whose mean Kane energy is 1 eV or more lies 1.00 eV higher.", "Some polarisation reaches 1 per μm at 6.23 eV, and at 6.56 eV all of them do, a spread of 0.32 eV. The first polarisation lies along b and the last at 21° from a, 90° apart.", "Up to 13 eV, the mean ε₂, smoothed by 0.1 eV, has peaks of 1.6 at 7.3 eV and 2.9 at 11.0 eV.", "The remaining notes are on the crystal's structure and ground state.", "Its volume ends 5% smaller than in the measured structure from which it began. The calculation leaves out thermal and zero-point expansion."]}, "run_times": {"this_property": ["HSE06 single point with band energies (76 atoms, 8 k-points, bands at 5 k-points): 16 s on 32 vCPUs (AMD EPYC).", "r²SCAN+rVV10 single point with independent-particle optics (76 atoms, 36 k-points, 18-point k-mesh for the optics, 260 bands, k·p interpolation between the k-points): 49 s on 16 vCPUs (AMD EPYC).", "r²SCAN+rVV10 single point with independent-particle optics (76 atoms, 36 k-points, 1 k-point for the optics, 118 empty bands): 23 s on 16 vCPUs (AMD EPYC).", "Together these used 28 vCPU-minutes."]}}